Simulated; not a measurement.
{"property": "core-level binding energies and their shifts (XPS)", "surface": "β-Si₃N₄(0001) with 6.0 NH₂ and 6.0 NH per nm²", "species": "What this step leaves on the surface.", "step": "Co-reactant's ligand exchange, on β-Si₃N₄(0001) with 6.0 NH₂ and 6.0 NH per nm²: first SiCl₄ binds at N–H and loses Cl as HCl; and in this step NH₃ replaces the grafted group's Cl with NH₂, releasing HCl", "equation": "N–SiCl₃* + NH₃ → N–SiCl₂(NH₂)* + HCl", "notation": "A star marks what is bound to the surface. The atoms before a grafted atom count the surface's hydrogens that its ligands have taken, and it may be bonded to more.", "molecules": ["SiCl₄, silicon tetrachloride", "NH₃, ammonia", "HCl, hydrogen chloride"], "structure_from": "r²SCAN+rVV10 in our DFT code relaxed it, after a search with a learned potential. In that functional the step's energy is +0.29 eV, where a negative one is downhill. That doesn't show that the step occurs, and the product may have lower forms.", "series": ["Core levels after a step on several surfaces: first SiCl₄ binds at X–H and loses Cl as HCl; and in this step NH₃ replaces the grafted group's Cl with NH₂, releasing HCl, changing the surface", "Core levels after a step on β-Si₃N₄(0001) with 6.0 NH₂ and 6.0 NH per nm²: first MCl₄ binds at N–H and loses Cl as HCl; and in this step NH₃ replaces the grafted group's Cl with NH₂, releasing HCl, changing the central atom M", "Core levels after a step on β-Si₃N₄(0001) with 6.0 NH₂ and 6.0 NH per nm²: first SiL₄ binds at N–H and loses L as HL; and in this step NH₃ replaces the grafted group's L with NH₂, releasing HL, changing the ligand L", "Core levels after a step on β-Si₃N₄(0001) with 6.0 NH₂ and 6.0 NH per nm²: first a precursor of Si binds at N–H and loses Cl as HCl; and in this step NH₃ replaces the grafted group's Cl with NH₂, releasing HCl, changing the rest of the precursor", "Core levels after a step on β-Si₃N₄(0001) with 6.0 NH₂ and 6.0 NH per nm²: first SiCl₄ binds at N–H and loses Cl as HCl; and in this step HY replaces the grafted group's Cl with Y, releasing HCl, changing the molecule HY", "Core levels after a step on β-Si₃N₄(0001) with 6.0 NH₂ and 6.0 NH per nm²: NH₃ replaces one Cl of grafted SiCl₄ after another, changing the number of ligands already replaced"], "slab": "The slab was cut from the bulk crystal, with five atomic planes. Its lowest layers are held at the bulk's places, and their cut bonds are capped with H. Its top was annealed with the learned potential PET-MAD-S 1.6, and r²SCAN+rVV10 then chose among several forms. Here its cell has 46 Si, 70 N, 46 H and 2 Cl in all, on 1.50 nm², which makes 0.67 of the added species per nm². The crystal's own narrow channels run straight through the slab, to its held back.", "definition": "A binding energy is the energy that takes one electron out of that atom's core shell, with the other electrons relaxed and the nuclei held, as in the main line of an X-ray photoelectron spectrum (XPS). It counts from the clean face's vacuum level, with the substrate's own lines held where they are on the clean face, as spectra are aligned in practice. A measured spectrum counts from the sample's Fermi level, and so lies several eV lower, so it's the distances between the lines here, the substrate's included, that compare with one. A shift is this line less the other, so that a positive one is a higher binding energy. Its initial-state part is the change in the depth of the shell's Kohn–Sham level without a hole, and its final-state part is the rest, which is negative where the hole is better screened. Satellites, multiplets and vibrations are left out.", "method": "Plane-wave PAW DFT in VASP 6.6.1, in r²SCAN, HSE06 and PBEsol, all on that one structure, with a cutoff of 450 eV, real-space projectors, Gaussian smearing of 0.05 eV, the Γ point, and the Coulomb kernel cut off across the vacuum. The PAW files are Si_GW, N_GW, H and Cl_GW. Each energy is the difference of two self-consistent total energies, with and without the hole (ΔSCF). The hole is spherical and has no spin, and the rest of the core is frozen. The runs have no spin. The electron leaves the slab. Our own classical correction turns the thin slab, with a hole in every cell, into a thick solid with one hole. It treats the hole as a charge in a layered dielectric (after Komsa and Pasquarello, Phys. Rev. Lett. 110, 095505, 2013), whose permittivity is the slab's own answer to a field in r²SCAN. With a hole the bands' fillings are held, with few or no empty bands, so VASP's warnings of too few bands and of their order are expected. The energy is minimised until a step gains under 3 meV, or for at most 16 steps (twice, if those still gain over 30), in PBEsol from the ground state's orbitals, and then in each other functional from the last one's. That aims at the state which grows out of the ground state, though where the hole pulls an empty level down, electrons can drift into it. Charges are Bader's, from critic2, and count the hole's own. They're only a rough guide to a shift, since a hole makes its atom's basin swell, and the border between two atoms of one element moves easily. So a species' gain of Bader electrons overstates what the hole draws from the slab, most of all where its atom is bonded to the surface. A bond here is a distance within about 0.4 Å of the sum of two covalent radii. For H that is 0.3 Å, so a line's fragment may be named without an H that bridges to the surface.", "scale": "The calculation gives only differences, so each functional is made to match one measured line of each element, which no shift depends on: Si 2p3/2 at 107.1 eV in SiH4 gas (our estimate from the 107.3 eV that Ozaki et al., 2016 give for Si 2p, which we take for the doublet's centre); Cl 2p3/2 at 207.39 eV in HCl gas (as given by Beach, 1985); N 1s at 405.52 eV in NH3 gas (as given by Jana and Herbert, 2023).", "known_errors": "Our lab check was on OH, water and small molecules on oxides, half of them on TiO₂. r²SCAN missed 14 measured shifts between two lines of one element in one sample by 0.30 eV on average, or 11% of their mean size (HSE06 by 0.31 eV and PBEsol by 0.29 eV), and by 1.1 at most, and had the right sign in 14 of the 14 of 0.2 eV or more. It missed 4 distances between lines of unlike elements by 0.34 eV on average, or 0.16% (HSE06 by 0.26 eV and PBEsol by 0.53 eV), and by 0.5 at most. That met our own marks. It had no case like this one, with such a species on this sort of substrate, so these values' errors may be larger. On the molecules by which we chose the PAW files, r²SCAN's shifts differed on average from those of all-electron PySCF, whose whole core relaxes, by 0.18 eV for Si (7%; 6 molecules; 0.11 eV in the final-state part alone), 0.09 eV for Cl (3%; 7 molecules; 0.03 eV in the final-state part alone) and 0.04 eV for N (1%; 8 molecules; 0.02 eV in the final-state part alone). In tests on a few insulators and semiconductors, a line moved by 0.03 eV on average and 0.16 at most with the holes twice as far apart, at the same coverage (21 holes, in PBEsol); by 0.03 eV on average and 0.10 at most with a thicker slab (9 holes, in PBEsol); by 0.01 eV on average and 0.08 at most with a finer k-mesh (15 holes, in PBEsol); by 0.03 eV on average and 0.13 at most with a cutoff of 600 eV and exact projectors (9 holes, in r²SCAN). Between our thin slabs of one compound, the distance of the substrate's own lines from each other varies by up to about 0.4 eV (0.7 in SrTiO₃). No shift of a surface species from a free molecule was checked against measurements, and such a one also has the error of the face's vacuum level. The lines are for this coverage, and include the field of the species in the other cells. In three PBEsol tests outside metals, a quarter of the coverage moved a line by 0.14 to 0.37 eV, or 14 to 27% of the species' change to the vacuum level. A line also depends on its structure: bonds 0.02 Å shorter moved one molecule's Hf 4f by 0.22 eV.", "substrate": {"about": "Its own lines are of a hole on one atom near the clean slab's middle, which is only 4 Å under its outermost atoms, moved by their initial-state shifts to the mean of that element's atoms there.", "binding_energy_eV": {"Si 2p3/2": {"r²SCAN": 104.67, "HSE06": 104.68, "PBEsol": 104.55}, "N 1s": {"r²SCAN": 400.42, "HSE06": 400.44, "PBEsol": 400.55}}, "standard_deviation_of_those_atoms'_levels_in_r²SCAN_eV": {"Si": 0.05, "N": 0.1}, "electronic_permittivity_in_the_slab's_middle_in_r²SCAN": 4.1, "change_of_the_vacuum_level_from_the_clean_face's_in_r²SCAN_eV": 0.65}, "lines": [{"line": "Si 2p3/2", "atom": "Si1", "which_is": "Si in Cl2H2NSi, bonded to N and 2 Cl, and to N of the surface", "atoms_like_it_with_itself": 1, "bond_lengths_ang": {"N": [1.69], "Cl": [2.07, 2.08], "surface N": [1.68]}, "height_over_the_clean_face's_outermost_heavy_atom_ang": 1.6, "binding_energy_eV": {"r²SCAN": 106.44, "HSE06": 106.5, "PBEsol": 106.25}, "shifts": [{"from": "the substrate's own line", "eV": {"r²SCAN": 1.77, "HSE06": 1.82, "PBEsol": 1.7}, "initial-state_part_in_r²SCAN_eV": 1.34, "final-state_part_in_r²SCAN_eV": 0.43}, {"from": "free SiCl4's Si bonded to 4 Cl", "eV": {"r²SCAN": -3.76, "HSE06": -3.78, "PBEsol": -3.73}, "initial-state_part_in_r²SCAN_eV": -2.88, "final-state_part_in_r²SCAN_eV": -0.88}], "in_r²SCAN": {"bader_charge_without_and_with_the_hole_e": [3.0, 2.74], "species'_gain_of_bader_electrons_with_the_hole": 0.35, "correction_for_the_hole's_images_already_included_eV": 2.34}}, {"line": "Cl 2p3/2", "atom": "Cl2", "which_is": "Cl in Cl2H2NSi, bonded to Si", "atoms_like_it_with_itself": 2, "bond_lengths_ang": {"Si": [2.08]}, "height_over_the_clean_face's_outermost_heavy_atom_ang": 2.5, "binding_energy_eV": {"r²SCAN": 203.86, "HSE06": 203.85, "PBEsol": 203.82}, "shifts": [{"from": "free SiCl4's Cl bonded to Si", "eV": {"r²SCAN": -2.86, "HSE06": -2.87, "PBEsol": -2.88}, "initial-state_part_in_r²SCAN_eV": -1.87, "final-state_part_in_r²SCAN_eV": -0.99}], "in_r²SCAN": {"bader_charge_without_and_with_the_hole_e": [-0.78, 0.01], "species'_gain_of_bader_electrons_with_the_hole": 0.12, "range_of_the_like_atoms'_initial-state_shifts_from_this_one_eV": [0.0, 0.08], "correction_for_the_hole's_images_already_included_eV": 2.43}}, {"line": "N 1s", "atom": "N3", "which_is": "N in Cl2H2NSi, bonded to 2 H and Si", "atoms_like_it_with_itself": 1, "bond_lengths_ang": {"H": [1.01, 1.02], "Si": [1.69]}, "hydrogen_bonds": ["donated to N, 2.08 Å from the H"], "height_over_the_clean_face's_outermost_heavy_atom_ang": 2.0, "binding_energy_eV": {"r²SCAN": 402.63, "HSE06": 402.64, "PBEsol": 402.61}, "shifts": [{"from": "the substrate's own line", "eV": {"r²SCAN": 2.21, "HSE06": 2.2, "PBEsol": 2.06}, "initial-state_part_in_r²SCAN_eV": 1.08, "final-state_part_in_r²SCAN_eV": 1.13}, {"from": "free NH3's N bonded to 3 H", "eV": {"r²SCAN": -2.89, "HSE06": -2.88, "PBEsol": -2.91}, "initial-state_part_in_r²SCAN_eV": -0.63, "final-state_part_in_r²SCAN_eV": -2.26}], "in_r²SCAN": {"bader_charge_without_and_with_the_hole_e": [-1.67, -1.45], "species'_gain_of_bader_electrons_with_the_hole": 0.15, "correction_for_the_hole's_images_already_included_eV": 2.37}}, {"line": "N 1s", "atom": "N4", "which_is": "surface N bonded to H and Si, and to Si of the species", "atoms_like_it_with_itself": 1, "bond_lengths_ang": {"H": [1.03], "Si": [1.73], "species Si": [1.68]}, "hydrogen_bonds": ["donated to N, 1.89 Å from the H"], "height_over_the_clean_face's_outermost_heavy_atom_ang": 0.0, "binding_energy_eV": {"r²SCAN": 401.48, "HSE06": 401.5, "PBEsol": 401.55}, "shifts": [{"from": "the substrate's own line", "eV": {"r²SCAN": 1.06, "HSE06": 1.06, "PBEsol": 0.99}, "initial-state_part_in_r²SCAN_eV": 0.6, "final-state_part_in_r²SCAN_eV": 0.46}], "in_r²SCAN": {"bader_charge_without_and_with_the_hole_e": [-2.03, -1.63], "correction_for_the_hole's_images_already_included_eV": 2.16}}], "agreement_of_the_functionals": {"shifts_whose_sign_they_agree_on": 6, "shifts_whose_sign_they_disagree_on": 0, "their_mean_span": "0.07 eV, or 3% of the shifts' mean size"}, "clean_face's_top_atoms'_binding_energies_in_r²SCAN_eV": ["N bonded to 2 H and Si, 0.0 Å deep: 402.16", "Si bonded to 4 N, 1.4 Å deep: 104.83", "N bonded to H and 2 Si, 1.5 Å deep: 400.95", "N bonded to 3 Si, 1.2 Å deep: 400.59", "Si bonded to 4 N, 2.9 Å deep: 104.71", "N bonded to 3 Si, 2.9 Å deep: 400.64"], "structure": {"about": "In Å, with z along the outward normal. The atoms with lines are numbered, and the rest of the species and the slab's nearest atoms follow.", "cell_ang": [[13.158, 0.0, 0.0], [-6.579, 11.395, 0.0], [0.0, 0.0, 22.0]], "atoms": ["Si1 0.00 0.00 0.00", "Cl2 1.21 -1.46 0.84", "N3 0.45 1.59 0.34", "N4 -0.03 -0.31 -1.65", "Cl -1.82 -0.28 0.96", "H 0.44 1.90 1.30", "H 1.23 2.00 -0.18", "H -0.10 -1.31 -1.88", "Si -0.50 0.60 -3.04", "N 2.39 3.07 -1.53", "H 1.92 3.91 -1.22", "H 2.21 0.19 -2.40", "H -1.37 3.04 -0.78", "N 0.16 2.17 -2.91", "N 0.18 -2.72 -3.11", "H -3.30 -0.32 -1.44", "N -2.19 0.79 -3.12", "H 3.39 3.27 -1.52", "N -0.08 -0.26 -4.49", "H 0.98 -2.85 -2.49", "Si 1.86 2.39 -3.04", "H -2.55 1.44 -2.42", "N 2.55 0.82 -3.12", "Si 0.65 -1.83 -4.50", "H -4.75 -0.77 -0.78", "H 1.80 -4.49 -0.79", "H 4.06 0.41 -1.43", "N -1.82 3.45 -1.59", "N -4.28 -0.50 -1.63"]}, "run_times": ["the ground state of a slab in VASP, in PBEsol and then r²SCAN and then HSE06, with its answer to a field (164 atoms): 2,237 s on 16 vCPUs (AMD EPYC).", "a core hole of a slab in VASP, in PBEsol and then r²SCAN and then HSE06, 4 runs (164 atoms): 870 to 1,045 s each on 16 vCPUs (AMD EPYC, Intel Xeon)."]}